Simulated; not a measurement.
{"formula": "SrCaZnSb2", "space_group": "Cmc2_1", "property": "Seebeck coefficient against doping and temperature", "of": {"carriers": "electrons"}, "method": {"name": "Boltzmann equation at a constant relaxation time, on HSE06's bands with spin–orbit coupling, as our own script fitted them to its levels and r²SCAN's", "program": "The DFT code and BoltzTraP2 26.3.1", "known_error": "In our tests on 16 doped crystals with gaps under 1 eV in r²SCAN, it missed 66 measured coefficients by 20 μV/K in the median, and nine in ten by under 70. Our checks add no k-points between the lines that a note describes, so a value can occasionally be off by several times what they show, above all where many bands cross near an edge, as in a supercell."}, "notes": ["Each mass is that of one parabolic band with as many electrons and the same conductivity or Seebeck coefficient. Those are of the electrons alone, and count the undoped crystal's own among them.", "The values without an axis are for grains of all orientations side by side.", "While one sign of carrier conducts, the coefficient depends on how the relaxation time changes with energy, and not on its length. The second set of values has scattering in proportion to the density of states, which in doped crystals missed measurements by more, nearly always falling short, and sometimes had the wrong sign.", "The highest power factor is sought among the dopings of 10¹⁷ to 10²¹ per cm³ that give the coefficient the carriers' own sign, and leave the Fermi level within 0.5 eV of the gap.", "Doping only moves the Fermi level in the static crystal's bands, which is crude at 10²¹ per cm³. Phonon drag and polarons are left out, and whether the crystal can be so doped or so heated isn't calculated.", "The remaining notes are on the crystal's structure and ground state.", "With spin–orbit coupling a gap in r²SCAN+rVV10 is usually too narrow, so it needn't be nearer the real one than the gap without."], "caution": "Some of these results are doubtful; see the notes after them.", "structure": {"cell": {"a": 4.585, "b": 17.621, "c": 7.234}, "sites": [["Sr", "4a", 0, 0.202, 0], ["Ca", "4a", 0, 0.0168, 0.282], ["Zn", "4a", 0, 0.41, 0.1233], ["Sb", "4a", 0, 0.1629, 0.5261], ["Sb", "4a", 0, 0.4365, 0.5027]], "relaxed_in": "r²SCAN+rVV10", "starting_structure": "a calculated one from the Open Quantum Materials Database"}, "values": {"net_doping_per_cm3": [1e+18, 1e+19, 1e+20, 1e+21], "seebeck_coefficient_microvolt_per_K": {"300 K": [-374, -186, -55, null], "600 K": [-390, -269, -104, null], "900 K": [-124, -289, -144, null]}, "seebeck_coefficient_with_scattering_by_density_of_states_microvolt_per_K": {"300 K": [-328, -145, -31, null], "600 K": [-332, -221, -64, null], "900 K": [-96, -235, -94, null]}, "seebeck_coefficient_by_axis_microvolt_per_K": {"a": {"300 K": [-373, -186, -55, null], "600 K": [-436, -270, -105, null], "900 K": [-286, -308, -146, null]}, "b": {"300 K": [-374, -186, -53, null], "600 K": [-331, -266, -97, null], "900 K": [55, -247, -130, null]}, "c": {"300 K": [-374, -187, -56, null], "600 K": [-241, -269, -107, null], "900 K": [129, -228, -147, null]}}, "conductivity_over_relaxation_time_1e18_per_ohm_m_s": {"300 K": [0.1, 1.0, 9.2, null], "600 K": [0.11, 0.96, 9.0, null], "900 K": [0.39, 0.99, 8.6, null]}, "conductivity_over_relaxation_time_by_axis_1e18_per_ohm_m_s": {"a": {"300 K": [0.23, 2.2, 21, null], "600 K": [0.24, 2.1, 20, null], "900 K": [0.67, 2.2, 19, null]}, "b": {"300 K": [0.034, 0.34, 3.1, null], "600 K": [0.039, 0.32, 2.9, null], "900 K": [0.17, 0.33, 2.7, null]}, "c": {"300 K": [0.044, 0.43, 4.1, null], "600 K": [0.057, 0.42, 4.0, null], "900 K": [0.31, 0.47, 3.8, null]}}, "undoped_seebeck_coefficient_microvolt_per_K": {"300 K": -15, "600 K": -42, "900 K": -47}, "undoped_seebeck_coefficient_with_scattering_by_density_of_states_microvolt_per_K": {"300 K": null, "600 K": 12, "900 K": -33}, "undoped_seebeck_coefficient_by_axis_microvolt_per_K": {"a": {"300 K": -553, "600 K": -322, "900 K": -241}, "b": {"300 K": 226, "600 K": 151, "900 K": 134}, "c": {"300 K": 542, "600 K": 282, "900 K": 194}}, "undoped_conductivity_over_relaxation_time_1e18_per_ohm_m_s": {"300 K": 0.00035, "600 K": 0.053, "900 K": 0.37}, "undoped_conductivity_over_relaxation_time_by_axis_1e18_per_ohm_m_s": {"a": {"300 K": 0.00049, "600 K": 0.08, "900 K": 0.59}, "b": {"300 K": 0.00016, "600 K": 0.025, "900 K": 0.18}, "c": {"300 K": 0.0004, "600 K": 0.054, "900 K": 0.34}}, "undoped_carriers_of_each_sign_per_cm3": {"300 K": 1700000000000000.0, "600 K": 2.9e+17, "900 K": 2.2e+18}, "fermi_level_above_the_conduction_band_bottom_eV": {"300 K": [-0.05, 0.03, 0.19, null], "600 K": [-0.15, -0.02, 0.17, null], "900 K": [-0.2, -0.09, 0.15, null]}, "conductivity_mass_in_electron_masses": {"300 K": [0.28, 0.28, 0.3, null], "600 K": [0.29, 0.29, 0.31, null], "900 K": [0.31, 0.31, 0.33, null]}, "seebeck_mass_in_electron_masses": {"300 K": [0.39, 0.39, 0.4, null], "600 K": [0.4, 0.4, 0.41, null], "900 K": [0.41, 0.41, 0.41, null]}, "highest_power_factor_over_relaxation_time_1e10_W_per_m_K2_s": {"300 K": 3.7, "600 K": 10, "900 K": 18}, "doping_at_that_power_factor_per_cm3": {"300 K": 2e+19, "600 K": 6e+19, "900 K": 1e+20}, "seebeck_coefficient_at_that_power_factor_microvolt_per_K": {"300 K": -132, "600 K": -137, "900 K": -139}, "gap_of_these_bands_eV": 0.42}, "ground_state": {"method": "r²SCAN+rVV10", "program": "dft", "energy_above_hull_meV_per_atom": 0, "magnetic_order": "none"}, "notes_on_the_results": {"notes": ["The bands are r²SCAN's, corrected by a fit to HSE06's own levels at 42 k-points. Near the edges the fit misses a point that is left out of it by about 2 meV, on average.", "The bands have a gap of 0.42 eV, against a gap of 0.27 eV in r²SCAN with spin–orbit coupling.", "Within 0.3 eV of their bottom, the conduction bands have minima at the zone-boundary point k = (0, 1, 0) (one valley). Here k is in the reciprocal axes of the conventional cell. Valleys with a barrier of under 15 meV between them count as one. Where two bands cross, the interpolation can make the crossing look like a valley.", "The sums count the calculated bands' states within 1.2 eV of the band edges, with BoltzTraP2's limit on the Fermi function's argument (fd._FD_XMAX) set to 60. For the second set, our script finds the mean squared velocity at each energy in bins of 0.005 meV, on up to eight randomly shifted k-meshes.", "BoltzTraP2 interpolated the bands from 545 k-points that symmetry leaves distinct, and misses further points near the edges by about 1 meV. The crystal's lattice planes lie up to 8.8 Å apart, so each k-point near a band edge was put on a line of 16 across the zone, at right angles to those planes. As a check, the sums were repeated with lines of half as many, and with a Fourier series that is smoother from one line to the next, each time with other random shifts. That changes the given tables of Seebeck coefficients and conductivities by 5% or less, with a coefficient's size taken as at least 86 μV/K and at most 500. Any that it changes by over 5%, or doesn't give, is null, as is an axis's coefficient wherever its conductivity is. So is any mass or power factor that rests on one, or itself changes by over 10%, or whose best doping isn't settled.", "The undoped crystal's own electrons and holes change the coefficient by 10 μV/K or more up to 10¹⁸ per cm³ at 600 K and up to 10¹⁹ at 900 K, and the second set's often at heavier doping and lower temperature too. Those values hang on the gap, and on giving electrons and holes the same relaxation time.", "The undoped values hang on the gap, and the coefficient above all on the assumption that electrons and holes have the same relaxation time. At 600 K the two sets disagree even in its sign, so the bands alone don't settle it. At 300 K they hold only for a perfect crystal, since a real one's defects can outnumber so few carriers.", "A Seebeck coefficient is also null where the Fermi level would lie over 0.5 eV beyond the gap, which wasn't calculated.", "The remaining notes are on the crystal's structure and ground state.", "In r²SCAN+rVV10, a gap as narrow as this crystal's is often half the real one, or less."]}, "run_times": {"this_property": ["r²SCAN single point, 2 runs (10 atoms): 10 s (36 k-points) and 39 s (160 k-points) on 4 vCPUs (AMD EPYC).", "r²SCAN single point with band energies (10 atoms, 120 k-points, bands at 102 k-points): 18 s on 16 vCPUs (AMD EPYC).", "r²SCAN single point with band energies, 3 runs (10 atoms, 120 k-points): from 39 s (bands at 14 k-points) to 41 s (bands at 18 k-points) on 4 vCPUs (AMD EPYC), summing to 2.0 min.", "r²SCAN+SOC single point with band energies, 6 runs (10 atoms, 80 k-points): from 20 s (bands at 12 k-points) to 51 s (bands at 86 k-points) on 16 vCPUs (AMD EPYC), summing to 3.7 min.", "Gaussian-process model of a hybrid's correction to the bands, 3 runs: 1 to 2 s each on 4 vCPUs (AMD EPYC), summing to 5 s.", "HSE06+SOC single point with band energies, 4 runs (10 atoms, 36 k-points, light settings): from 97 s (bands at 6 k-points) to 2.0 min (bands at 9 k-points) on 32 vCPUs (AMD EPYC), summing to 7.0 min.", "r²SCAN+SOC single point with band energies, 3 runs (10 atoms, 80 k-points): from 2.8 min to 3.0 min (both of those: bands at 111 k-points) on 16 vCPUs (Intel Xeon), summing to 8.6 min.", "BoltzTraP2, band interpolation and Boltzmann transport, 3 runs (10 atoms, 12 bands): from 30 s to 46 s (both of those: 545 irreducible k-points) on 4 vCPUs (Intel Xeon), summing to 2.0 min.", "BoltzTraP2, band interpolation and search for valleys (10 atoms, 12 bands, 217 irreducible k-points): 14 s on 4 vCPUs (Intel Xeon).", "Together these used 7.4 vCPU-hours."]}}